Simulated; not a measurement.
{"formula": "CsPbErBr6", "space_group": "P312", "property": "band gap", "method": {"name": "HSE06, without phonons or spin–orbit coupling, but for the values that name the coupling", "program": "Our DFT code (and our DFT code for the ground state's spin–orbit coupling)", "known_error": "In our tests on ten halides of Tl or Pb, HSE06 without spin–orbit coupling missed the measured gap by 0.3 eV on average, either way."}, "notes": ["HSE06's band edges were sought on its k-mesh, at points where the ground state's bands lie at or near their edges, and where its own levels pointed to a narrower gap. So a place that symmetry doesn't fix is usually taken from those bands, and is only rough.", "Real 4f levels can lie within the gap, and absorb light below it.", "In our tests on five halides of Tl or Pb, HSE06's gap with the coupling was 0.4 to 1.0 eV narrower than the measured one.", "Coordinates of k are in the reciprocal axes of the conventional cell.", "The remaining notes are on the crystal's structure and ground state.", "Er is calculated as trivalent, with its 4f electrons held in the core, so their moment and levels are left out. Its PAW file is pslibrary's, regenerated with an added f projector that was set by agreement with VASP."], "structure": {"cell": {"a": 7.597, "c": 7.414}, "sites": [["Cs", "1a", 0, 0, 0], ["Pb", "1d", "1/3", "2/3", 0.5], ["Er", "1f", "2/3", "1/3", 0.5], ["Br", "6l", 0.3921, 0.0244, 0.7223]], "relaxed_in": "r²SCAN+rVV10", "starting_structure": "a calculated one from the Alexandria database"}, "values": {"band_gap_eV": 4.91, "gap_type": "direct", "valence_top_at": "near k = (0.33, 0.33, 0.28)", "conduction_bottom_at": "near k = (0.33, 0.33, 0.28)", "least_direct_gap_eV": 4.91, "band_gap_with_spin_orbit_eV": 3.94, "least_direct_gap_with_spin_orbit_eV": 3.94}, "ground_state": {"method": "r²SCAN+rVV10", "program": "Our DFT code, and our DFT code for spin–orbit coupling", "energy_above_hull_meV_per_atom": 45, "band_gap_eV": 4.4, "band_gap_with_spin_orbit_eV": 3.43, "magnetic_order_without_4f_moments": "none"}, "notes_on_the_results": {"notes": ["The gap with spin–orbit coupling is HSE06's, less the 0.97 eV that the coupling takes from the gap in r²SCAN+rVV10 on this structure. That is only an estimate. The least direct gap with it is estimated in the same way. HSE06 itself wasn't run with the coupling, which the build that ran it can't add with 4f electrons in the core.", "The remaining notes are on the crystal's structure and ground state.", "The earlier builds can't add it with PAW files that hold 4f electrons in the core. The two runs' gaps are 3.43 eV with the coupling and 4.39 eV without it, and the gap that is given adds that change to the ground state's own."]}, "run_times": {"this_property": ["Our DFT code, HSE06 single point with band energies (9 atoms, 3×3×3 k-mesh, bands at 5 k-points): 67 s on 16 vCPUs (Intel Xeon)."]}}